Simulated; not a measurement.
{"formula": "Ti2IrAu2", "space_group": "Cmmm", "property": "relaxed structure and formation energy", "method": {"name": "r²SCAN", "program": "dft", "known_error": "On alloys and other crystals with few anions or none in our tests, it missed measured formation enthalpies by 0.05 eV per atom and volumes by 1.5% on average. Its competing phases and elements may have used any of our builds. Put on one zero, their energies agreed within 0.13 meV per atom in nine of ten, but about one magnetic run in fifty ended in another state."}, "notes": ["A learned potential took the relaxation's first steps, and DFT finished it. No distortion of lower symmetry was looked for, except any that an order of spins or orbitals brings, so the crystal may be unstable against one.", "The values with spin–orbit coupling rest on a further run, with no atom moved and the spins started along c. All the others leave it out.", "The hull is built from a list of measured and predicted phases of these elements, in the same method. Most of those were relaxed by a learned potential and then loosely by DFT, which in a few left the potential's cell as it was.", "In our tests the cohesive energies of 22 transition metals missed by 0.4 eV per atom on average, and a compound carries its elements' errors in proportion.", "The states at the Fermi level are averaged over about 0.1 eV.", "The formation energy is relative to ω-Ti (lower in r²SCAN than its usual form), fcc Ir and fcc Au.", "Our list of phases has no other structure of this formula, so none was compared.", "r²SCAN can give a metal moments that are too large, or that the real one lacks, and can choose the wrong order."], "caution": "Some of these results are doubtful; see the notes after them.", "structure": {"cell": {"a": 2.895, "b": 19.839, "c": 2.891}, "sites": [["Ti", "4i", 0, 0.0882, 0], ["Ir", "2c", 0.5, 0, 0.5], ["Au", "4j", 0, 0.3128, 0.5]], "relaxed_in": "r²SCAN", "before_relaxation": {"source": "a calculated one from the Alexandria database", "space_group": "Cmmm", "cell": {"a": 2.898, "b": 20.121, "c": 2.901}, "sites": [["Ti", "4i", 0, 0.0871, 0], ["Ir", "2c", 0.5, 0, 0.5], ["Au", "4j", 0, 0.3134, 0.5]]}}, "values": {"formation_energy_eV_per_atom": -0.583, "energy_above_hull_meV_per_atom": 93, "cohesive_energy_eV_per_atom": 5.25, "band_gap_eV": 0.0, "states_at_fermi_level_per_eV_per_atom": 0.69, "unenhanced_sommerfeld_coefficient_mJ_per_K2_per_mol_of_atoms": 1.63, "density_g_per_cm3": 13.64, "volume_Å3_per_atom": 16.6, "magnetic_order": "antiferromagnetic", "kind_of_order_is_decided_in_this_method": true, "net_moment_μB_per_formula_unit": 0.0, "formation_energy_with_spin_orbit_eV_per_atom": -0.59, "band_gap_with_spin_orbit_eV": 0.0, "states_at_fermi_level_with_spin_orbit_per_eV_per_atom": 0.72, "dimensions_of_bonding": 3, "is_polar": false, "nearest_neighbours_Å": {"Ti–Ir": 2.69, "Ti–Au": 2.84}, "neighbours": {"Ti": "4 Ir at 2.69 Å, 4 Au at 2.84 Å and 4 Ti at 2.89 Å [cuboctahedron]", "Ir": "8 Ti at 2.69 Å and 4 Ir at 2.89 Å [cuboctahedron]", "Au": "4 Ti at 2.84 Å and 6 Au (2 at 2.88 and 4 at 2.89 Å)"}, "shortest_distances_of_other_pairs_Å": {"Ir–Au": 3.71}, "lowest_mixture_of_other_formulas": [{"formula": "TiAu2", "space_group": "Cmcm", "share_of_atoms": 0.6, "formation_energy_eV_per_atom": -0.489, "structure_is_from": "our own calculations"}, {"formula": "TiIr", "space_group": "Cmmm", "share_of_atoms": 0.4, "formation_energy_eV_per_atom": -0.957, "structure_is_from": "OQMD"}], "energy_above_that_mixture_meV_per_atom": 93}, "notes_on_the_results": {"notes": ["In a separate calculation of its elastic constants at 0 K, a strain lowered the structure's energy, so it came out mechanically unstable. These values are for it undistorted."]}, "run_times": {"relaxation_and_ground_state": ["The learned potential PET-MAD, first guess at the structure, which DFT may not use (5 atoms): 13 s on 4 vCPUs (AMD EPYC).", "r²SCAN single point, 10 runs: from 14 s (5 atoms, 112 k-points, spin-polarised) to 58 s (10 atoms, 252 k-points, spin-polarised, light settings) on 4 vCPUs (Intel Xeon), summing to 5.2 min.", "r²SCAN single point, 7 runs (10 atoms, spin-polarised): from 9 s (320 k-points, light settings) to 33 s (560 k-points) on 16 vCPUs, summing to 2.2 min.", "r²SCAN relaxation, 3 runs (spin-polarised, 5 steps): from 13 s (5 atoms, 448 k-points) to 27 s (10 atoms, 560 k-points) on 16 vCPUs, summing to 65 s.", "r²SCAN single point, 2 runs (10 atoms, 400 k-points, spin-polarised, light settings): 31 to 32 s each on 16 vCPUs (Intel Xeon).", "r²SCAN single point with band energies (10 atoms, 560 k-points, bands at 290 k-points, spin-polarised): 60 s on 16 vCPUs (Intel Xeon).", "r²SCAN single point with density of states (10 atoms, 98 k-points, 784-point k-mesh for the density of states, spin-polarised): 35 s on 16 vCPUs (Intel Xeon).", "r²SCAN+SOC single point with density of states (10 atoms, 98 k-points, 784-point k-mesh for the density of states): 75 s on 16 vCPUs (Intel Xeon).", "Together these used 2.3 vCPU-hours."]}}